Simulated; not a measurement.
{"material": "amorphous Si₇₃Y₂₇ oxynitride with 48% N", "nominal_atomic_percent": {"N": 28.83, "O": 31.23, "Si": 29.15, "Y": 10.78}, "how_its_cells_were_made": "The learned potential PET-MAD-S 1.6 cooled 6 melts of about 99 atoms (starting temperature 3800 to 4300 K) at 84 to 95 K/ps, with its pressure corrected to DFT's, to 45% of their starting temperature, and then to 300 K in a few ps. VASP, in r²SCAN+rVV10 without spin, then relaxed each glass's atoms and volume at 0 K. Springs kept the hot anions from pairing. So fast a quench leaves more disorder than a real glass has, and the composition may really crystallise or unmix.", "cell": "Number 5 of 6. One cell's values scatter about the glass's.", "atoms_in_the_cell": {"N": 29, "O": 31, "Si": 29, "Y": 11}, "structure": {"method": "A learned potential's quench, last relaxed in r²SCAN+rVV10 by our DFT code.", "cubic_cell_side_angstrom": 10.882, "positions_angstrom": {"N": [[1.05, 2.96, 5.31], [5.01, 5.58, 9.92], [7.77, 6.77, 8.73], [5.71, 8.26, 9.79], [2.13, 6.45, 6.8], [3.8, 1.63, 7.25], [10.84, 5.82, 5.41], [0.47, 0.0, 1.76], [1.09, 0.87, 7.13], [8.54, 4.07, 1.43], [7.05, 3.83, 9.71], [5.47, 0.24, 3.91], [2.89, 10.25, 8.4], [9.97, 6.12, 10.78], [4.44, 1.32, 1.43], [8.97, 4.07, 4.4], [2.74, 3.5, 0.88], [9.27, 4.56, 7.48], [9.86, 8.68, 1.3], [3.08, 7.62, 9.34], [6.14, 10.15, 1.28], [1.31, 8.85, 10.7], [1.47, 4.8, 3.28], [9.55, 1.61, 5.73], [3.51, 3.06, 3.49], [3.34, 4.26, 5.93], [6.93, 0.6, 6.24], [3.9, 9.47, 2.95], [9.8, 6.2, 2.77]], "O": [[9.24, 10.25, 3.59], [0.44, 8.59, 6.12], [10.58, 6.81, 7.87], [1.9, 6.14, 1.01], [8.35, 1.04, 10.57], [7.05, 5.45, 3.19], [7.79, 7.17, 1.28], [9.03, 10.87, 7.98], [5.71, 0.1, 9.66], [8.16, 9.32, 9.83], [4.48, 3.0, 9.78], [4.75, 6.67, 7.47], [2.09, 4.43, 9.22], [8.42, 6.39, 6.11], [10.42, 10.73, 10.22], [6.8, 8.95, 7.51], [4.33, 9.33, 5.8], [9.68, 3.48, 9.89], [8.09, 2.25, 7.94], [0.28, 3.91, 0.95], [2.12, 1.86, 9.54], [10.01, 1.8, 3.07], [3.76, 9.64, 0.1], [0.74, 0.3, 4.56], [5.33, 3.81, 1.73], [4.63, 6.34, 5.03], [7.48, 1.98, 3.86], [5.35, 3.98, 7.53], [1.25, 7.49, 3.58], [5.53, 2.7, 5.35], [6.32, 8.57, 4.21]], "Si": [[2.85, 3.24, 10.08], [2.25, 3.67, 4.38], [4.96, 9.52, 4.29], [8.91, 10.73, 9.59], [3.66, 6.0, 6.33], [10.58, 0.16, 3.25], [8.59, 4.95, 2.92], [8.4, 1.04, 6.9], [0.39, 6.13, 3.7], [9.75, 4.55, 0.32], [9.45, 7.08, 1.21], [4.85, 10.82, 2.28], [0.62, 7.07, 6.44], [7.21, 8.3, 8.97], [1.67, 4.63, 1.58], [8.44, 3.56, 8.75], [9.34, 5.02, 5.74], [8.99, 6.27, 7.8], [0.41, 1.48, 5.76], [0.06, 9.7, 0.57], [4.6, 7.02, 9.18], [6.36, 1.29, 4.85], [3.95, 2.82, 1.9], [2.7, 9.21, 9.75], [2.44, 1.0, 8.14], [5.49, 4.19, 9.14], [9.01, 2.35, 4.28], [4.42, 3.01, 6.58], [5.39, 9.71, 10.69]], "Y": [[5.21, 10.6, 7.56], [10.29, 1.76, 0.73], [7.79, 9.11, 2.48], [1.21, 6.61, 9.82], [6.64, 5.4, 0.66], [1.23, 4.26, 7.13], [6.4, 7.43, 6.04], [5.27, 4.44, 3.94], [6.25, 1.77, 0.12], [2.05, 9.87, 6.09], [2.31, 8.31, 1.91]]}}, "density": {"method": "The volume that VASP's r²SCAN+rVV10 gave after the learned potential's quench.", "known_error": "It was 4% from the measured density (root mean square) in 45 oxide glasses and dense films.", "g_per_cm3": 3.47}, "thermal_conductivity": {"method": "Calculated by the harmonic theory of Allen and Feldman, in r²SCAN+rVV10 without spin, by our plane-wave PAW DFT code. That relaxed the cell's atoms again at its volume, to 0.003 eV/Å, and found its force constants by perturbation theory, at 500 eV and Γ. They were interpolated to 4×4×4 wavevectors, with the long-ranged forces of the Born charges. A mode's diffusivity sums its couplings to the others by the heat flux, and we gave that sum's delta function a Gaussian's standard deviation of 1.5 meV, which is four spacings of the lower half of the modes. The modes have Bose–Einstein statistics, and the structure is frozen at every temperature. Anharmonicity, the long free paths of sound waves, any electrons' heat and a film's interfaces are left out.", "known_error": "It usually reads low, and it failed its check on films. For about 55 bulk oxide glasses at room temperature, it gave a median 0.8 of the measured value, and 0.65 to 1.1 for eight in ten. About a quarter of those were measured as diffusivities, which we multiplied by our own heat capacities. For 19 oxide and nitride films the median was 0.8 too, but that range was 0.5 to 1.6, and it predicted the changes between one laboratory's films no better than assuming none. In–Zn and In–Ga–Zn oxides read 0.45 to 0.75, and no oxide of Hf or Zr could be checked. Other temperatures are nearly unchecked, and the cold values can be much lower still, as Si₃N₄'s was at 100 K.", "at_300_k_w_per_m_k": 0.851, "along_x_y_and_z_at_300_k_w_per_m_k": [0.81, 0.79, 0.953], "by_temperature_w_per_m_k": {"100 K": 0.377, "150 K": 0.551, "200 K": 0.681, "250 K": 0.778, "300 K": 0.851, "400 K": 0.95, "500 K": 1.01, "600 K": 1.05}}, "dielectric_response": {"method": "Perturbation theory in r²SCAN+rVV10 by our DFT code, on a shifted 2×2×2 mesh, with the ions' part from the harmonic modes at Γ. One soft mode can dominate that part in a cell.", "known_error": "These weren't themselves checked against measurements. In 356 oxide cells both constants were a median 2% above those of a method in VASP, whose static constant erred by about 25% against measured oxides. That one was 1.6 to 1.8 times too high for five of nine films with much La or Zr, and only 0.4 to 0.6 of the four highest measured constants, those of Nb₂O₅, SrTa₂O₆, LaLuO₃ and a bismuth borate.", "electronic_dielectric_constant": 3.54, "static_dielectric_constant": 10.1, "mean_born_charges_e": {"N": -2.39, "O": -2.06, "Si": 3.2, "Y": 3.66}}, "run_times": ["r²SCAN+rVV10 relaxation, perturbation theory with a field and Allen–Feldman sums in our DFT code (100 atoms): 428 s on 16 vCPUs (AMD EPYC)."]}